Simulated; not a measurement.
{"formula": "Sc2TiIr3", "space_group": "P4/mmm", "property": "electric field gradients and quadrupole couplings", "method": {"name": "r²SCAN", "program": "dft", "known_error": "These runs use's own PAW data, which differ from the ground state's."}, "notes": ["The gradients are for atoms at rest. Vzz is the tensor's principal value of largest size. A coupling is the size of eQVzz/h, for the isotope's tabulated quadrupole moment Q (Stone, IAEA, INDC(NDS)-0833, 2021). A site's number counts its element's sites in the structure's order.", "Spin–orbit coupling is left out, which can move the gradients at and beside Ir. In our tests it moved some heavy elements' by next to nothing, and Bi's in Bi₂Se₃ by over half."], "caution": "Some of these results are doubtful; see the notes after them.", "structure": {"cell": {"a": 3.071, "c": 10.235}, "sites": [["Sc", "2g", 0, 0, 0.3328], ["Ti", "1a", 0, 0, 0], ["Ir", "1d", 0.5, 0.5, 0.5], ["Ir", "2h", 0.5, 0.5, 0.1502]], "relaxed_in": "r²SCAN", "starting_structure": "a guess, made by putting other elements into another crystal's structure, and relaxing or resizing it with learned potentials"}, "values": {"sites": {"Sc": {"Vzz_1e21_V_per_m2": -1.54, "asymmetry": 0.0, "isotope": "45Sc", "quadrupole_coupling_size_MHz": 8.18, "highest_NQR_line_MHz": 1.75}, "Ti": {"Vzz_1e21_V_per_m2": null}, "Ir1": {"Vzz_1e21_V_per_m2": 25.2, "asymmetry": 0.0, "Vzz_axis": "along c", "isotope": "191Ir", "quadrupole_coupling_size_MHz": 496, "highest_NQR_line_MHz": 248}, "Ir2": {"Vzz_1e21_V_per_m2": 2.06, "asymmetry": 0.0, "Vzz_axis": "along c", "isotope": "191Ir", "quadrupole_coupling_size_MHz": 40.7, "highest_NQR_line_MHz": 20.4}}}, "ground_state": {"method": "r²SCAN", "program": "dft", "energy_above_hull_meV_per_atom": 17, "magnetic_order": "none"}, "notes_on_the_results": {"notes": ["In 10²¹ V/m², Vzz comes out as −0.04 (asymmetry 0.00) at Ti. That isn't given as a value, since it changes much with the k-points.", "By Löwdin's projections in the DFT code, Ir1's d orbitals hold 8.12 electrons, and dxy + dx²−y² − (dxz + dyz)/2 − dz² is −0.10, with z along the axis of Vzz; Ir2's d orbitals hold 8.06 electrons, and dxy + dx²−y² − (dxz + dyz)/2 − dz² is −0.13, with z along the axis of Vzz. These counts move charge from anions to cations, so they compare only between sites with like neighbours, and to about 0.03 electron. A positive imbalance makes Vzz more positive, but uneven p orbitals, which aren't counted, often outweigh it.", "The gradient at Ir1 and Ir2 is less sure than the known error says.", "At Sc, a coarser mesh of k-points may change the gradient by up to a quarter, or by 0.04 × 10²¹ V/m² where it is small."]}, "run_times": {"this_property": ["r²SCAN single point with electric field gradients (6 atoms, 4,332 k-points): 46 s on 4 vCPUs (Intel Xeon).", "r²SCAN single point with electric field gradients on a coarser k-mesh as a check (6 atoms, 1,936 k-points): 18 s on 4 vCPUs (Intel Xeon).", "r²SCAN single point (6 atoms, 972 k-points): 17 s on 4 vCPUs (AMD EPYC).", "Together these used 5.4 vCPU-minutes."]}}